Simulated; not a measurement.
{"formula": "La3Sb2O", "space_group": "Pnma", "property": "relaxed structure and formation energy", "method": {"name": "r²SCAN+rVV10", "program": "dft", "known_error": "On compounds with a large volume per atom in our tests, it missed measured formation enthalpies by 0.06 eV per atom and volumes by 1.7% on average. Its competing phases and elements may have used any of our builds. Put on one zero, their energies agreed within 0.13 meV per atom in nine of ten, but about one magnetic run in fifty ended in another state."}, "notes": ["A learned potential took the relaxation's first steps, and DFT finished it. No distortion of lower symmetry was looked for, except any that an order of spins or orbitals brings, so the crystal may be unstable against one.", "The values with spin–orbit coupling rest on a further run, with no atom moved and the spins started along c. All the others leave it out.", "The hull is built from a list of measured and predicted phases of these elements, in the same method. Most of those were relaxed by a learned potential and then loosely by DFT, which in a few left the potential's cell as it was.", "The states at the Fermi level are averaged over about 0.1 eV.", "A label such as La1 counts that element's sites, in the structure's order.", "The formation energy is relative to double hcp La, rhombohedral Sb and O₂ molecules.", "Our list of phases has no other structure of this formula, so none was compared."], "caution": "Some of these results are doubtful; see the notes after them.", "structure": {"cell": {"a": 8.995, "b": 4.463, "c": 17.659}, "sites": [["La", "4c", 0.0168, 0.25, 0.1065], ["La", "4c", 0.144, 0.25, 0.5726], ["La", "4c", 0.3307, 0.25, 0.7689], ["Sb", "4c", 0.2425, 0.25, 0.9543], ["Sb", "4c", 0.4092, 0.25, 0.212], ["O", "4c", 0.3706, 0.25, 0.6363]], "relaxed_in": "r²SCAN+rVV10", "before_relaxation": {"source": "a calculated one from the Alexandria database", "space_group": "Pnma", "cell": {"a": 9.063, "b": 4.473, "c": 17.736}, "sites": [["La", "4c", 0.0173, 0.25, 0.1065], ["La", "4c", 0.1448, 0.25, 0.5724], ["La", "4c", 0.3298, 0.25, 0.7686], ["Sb", "4c", 0.2412, 0.25, 0.9542], ["Sb", "4c", 0.4105, 0.25, 0.212], ["O", "4c", 0.3686, 0.25, 0.6365]]}}, "values": {"formation_energy_eV_per_atom": -2.055, "energy_above_hull_meV_per_atom": 39, "cohesive_energy_eV_per_atom": 5.58, "band_gap_eV": 0.0, "states_at_fermi_level_per_eV_per_atom": 0.61, "unenhanced_sommerfeld_coefficient_mJ_per_K2_per_mol_of_atoms": 1.43, "density_g_per_cm3": 6.34, "volume_Å3_per_atom": 29.54, "magnetic_order": "ferromagnetic", "kind_of_order_is_decided_in_this_method": false, "net_moment_μB_per_formula_unit": 0.24, "formation_energy_with_spin_orbit_eV_per_atom": -2.058, "band_gap_with_spin_orbit_eV": 0.0, "dimensions_of_bonding": 3, "is_polar": false, "nearest_neighbours_Å": {"La–O": 2.33, "La–Sb": 3.22}, "neighbours": {"La1": "2 O at 2.51 Å (126° apart), 4 Sb (1 at 3.35, 1 at 3.37 and 2 at 3.40 Å) and 4 La (2 at 3.83 and 2 at 3.88 Å) [1 more Sb at 3.99 Å]", "La2": "1 O at 2.33 Å, 5 Sb (2 at 3.22, 2 at 3.36 and 1 at 3.64 Å) and 4 La (2 at 3.83, 1 at 3.85 and 1 at 3.97 Å)", "La3": "1 O at 2.37 Å, 5 Sb (2 at 3.25, 2 at 3.26 and 1 at 3.37 Å) and 4 La (1 at 3.85, 2 at 3.88 and 1 at 3.97 Å)", "Sb1": "7 La at 3.22 to 3.64 Å", "Sb2": "7 La at 3.25 to 3.36 Å [1 more La at 3.99 Å]", "O": "4 La (1 at 2.33, 1 at 2.37 and 2 at 2.51 Å) [OLa₄ tetrahedron, angles 105 to 126°]"}, "lowest_mixture_of_other_formulas": [{"formula": "La9Sb5O5", "space_group": "P4/n", "share_of_atoms": 0.633, "formation_energy_eV_per_atom": -2.494, "structure_is_from": "the Materials Project"}, {"formula": "La4Sb3", "space_group": "I-43d", "share_of_atoms": 0.233, "formation_energy_eV_per_atom": -1.338, "structure_is_from": "the Materials Project"}, {"formula": "LaSb", "space_group": "Fm-3m", "share_of_atoms": 0.133, "formation_energy_eV_per_atom": -1.52, "structure_is_from": "the Materials Project"}], "energy_above_that_mixture_meV_per_atom": 39}, "notes_on_the_results": {"notes": ["The magnetic order is undecided, since a rougher run with opposed spins, which are slight within the atomic spheres, ended near or below parallel spins and wasn't followed up. DFT often gives a metal weak moments that the real one lacks, so this one's may not be real.", "Its states at the Fermi level have no value with spin–orbit coupling, since the ground state and the further runs with it and without it don't all have the same net moment, which may or may not be the coupling's doing."]}, "run_times": {"relaxation_and_ground_state": ["The learned potential PET-MAD, first guess at the structure, which DFT may not use (24 atoms): 14 s on 4 vCPUs (AMD EPYC).", "r²SCAN+rVV10 single point (24 atoms, 12 k-points, spin-polarised): 40 s on 4 vCPUs (Intel Xeon).", "r²SCAN+rVV10 single point, 11 runs: from 15 s (24 atoms, 60 k-points, light settings) to 6.0 min (24 atoms, 60 k-points, spin-polarised, light settings) on 16 vCPUs, summing to 22 min.", "r²SCAN+rVV10 relaxation (24 atoms, 72 k-points, spin-polarised, 5 steps): 2.3 min on 16 vCPUs (Intel Xeon).", "r²SCAN+rVV10 single point with band energies (24 atoms, 128 k-points, bands at 86 k-points, spin-polarised): 4.7 min on 16 vCPUs (Intel Xeon).", "r²SCAN+rVV10 single point with density of states (24 atoms, 30 k-points, 240-point k-mesh for the density of states, spin-polarised): 1.9 min on 16 vCPUs (Intel Xeon).", "r²SCAN+rVV10+SOC single point with density of states (24 atoms, 30 k-points, 240-point k-mesh for the density of states): 14 min on 16 vCPUs (Intel Xeon).", "Together these used 12 vCPU-hours."]}}